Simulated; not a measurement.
{"formula": "ZnTe", "space_group": "F-43m", "property": "surface energy and band edges", "of": {"face": "(1 0 0)", "termination": "half a plane of Zn, with Te at 1.52 Å beneath it as cut"}, "method": {"name": "r²SCAN+rVV10 on a slab, with HSE06 for the band edges that are marked so", "program": "dft", "known_error": "In our tests on ten faces, ionisation energies were on average 0.4 eV off in HSE06 and 0.8 in r²SCAN, and up to 1.1 and 1.7 too low (MgO), and seven faces' affinities 0.3 and 0.4 eV off on average, and up to 0.9 and 1.2; the surface energy is untested."}, "notes": ["The cut leaves half of one plane on each side, and a face that ends in a whole plane can have very different values. The measurements needn't be of this ending.", "The cut breaks 10.8 Zn–Te (2.63 Å) bonds per nm², for the two new faces together.", "The slab is bare and stoichiometric. A learned potential (PET-OMat) chose its cut and starting positions, from which r²SCAN+rVV10 relaxed it, with its middle held. A reconstruction may have been missed.", "The remaining notes are on the crystal's structure and ground state.", "The gap in r²SCAN+rVV10 is typically 20 to 30% too narrow, by our tests.", "With spin–orbit coupling a gap in r²SCAN+rVV10 is usually too narrow, so it needn't be nearer the real one than the gap without."], "caution": "Some of these results are doubtful; see the notes after them.", "structure": {"cell": {"a": 6.082}, "sites": [["Zn", "4a", 0, 0, 0], ["Te", "4c", 0.25, 0.25, 0.25]], "relaxed_in": "r²SCAN+rVV10", "starting_structure": "a measured one from the Crystallography Open Database", "slab": {"atoms": 28, "thickness_A": 21.3, "surface_cell": {"a": 6.08, "b": 6.08, "gamma": 90.0}}}, "values": {"surface_energy_J_per_m2": 0.57, "ionisation_energy_eV": 5.15, "electron_affinity_eV": 3.32, "ionisation_energy_hse06_eV": 5.4, "electron_affinity_hse06_eV": 3.07, "gap_at_face_eV": 1.83, "tensile_surface_stress_averaged_over_directions_N_per_m": -0.1, "outer_atoms_move_out_from_slab_middle_A": {"Zn": -1.34}}, "measured": ["The measured electron affinity is 3.53 eV, at room temperature (quoted by Devi et al., Beilstein Journal of Nanotechnology, 2025).", "A measured value depends on the face, and on how clean and flat the surface was.", "Measured on ZnTe (F-43m): electron affinity 3.5 eV (approximate value).", "Measured on ZnTe (zincblende, F-43m): electron affinity 3.53 eV (300 K).", "Measured on ZnTe (F-43m): electron affinity 3.53 eV.", "Measured on ZnTe (F-43m): ionisation energy 5.79 eV.", "Measured on ZnTe (F-43m): surface energy 0.56 J/m² ((110) face, fracture energy, fracture experiments)."], "ground_state": {"method": "r²SCAN+rVV10", "program": "dft", "energy_above_hull_meV_per_atom": 0, "magnetic_order": "none"}, "notes_on_the_results": {"notes": ["Relaxing moves Zn atoms by up to 1.3 Å, so the values are of a face that has rearranged, and may no longer end as it was cut.", "The values leave out spin–orbit coupling, which takes the crystal's gap from 1.83 to 1.56 eV, and can move both band edges."]}, "run_times": {"this_property": ["The learned potential PET-OMat, first guess at the structure, which DFT may not use (2 atoms): 12 s on 4 vCPUs (AMD EPYC).", "The learned potential PET-OMat, screening and relaxations of candidate slabs, 4 runs (at most 128 atoms): from 23 s (1 face) to 54 s (7 faces) on 16 vCPUs (AMD EPYC), summing to 2.5 min.", "r²SCAN+rVV10 relaxation in a fixed cell, 4 runs (cell with vacuum): from 40 s (14 atoms, 12 k-points, 3 steps) to 1.8 min (20 atoms, 12 k-points, 5 steps) on 16 vCPUs (AMD EPYC), summing to 4.7 min.", "r²SCAN+rVV10 single point, 10 runs: from 3 s (2 atoms, 240 k-points) to 63 s (20 atoms, 16 k-points, cell with vacuum) on 4 vCPUs (AMD EPYC), summing to 3.5 min.", "r²SCAN+rVV10 single point, 9 runs: from 20 s (4 atoms, 2,226 k-points) to 8.6 min (30 atoms, 78 k-points, cell with vacuum) on 16 vCPUs, summing to 21 min.", "r²SCAN+rVV10 single point (72 atoms, 42 k-points, cell with vacuum): 15 min on 32 vCPUs (AMD EPYC).", "r²SCAN+rVV10 single point with band energies, 2 runs (cell with vacuum): 34 s (20 atoms, 20 k-points, bands at 26 k-points) and 65 s (28 atoms, 16 k-points, bands at 16 k-points) on 16 vCPUs (AMD EPYC).", "r²SCAN+rVV10 single point with band energies, 2 runs (2 atoms, bands at 1 k-point): 2 s (6×6×6 k-mesh) and 2 s (5×5×5 k-mesh) on 4 vCPUs (AMD EPYC).", "HSE06 single point with band energies (2 atoms, 6×6×6 k-mesh, bands at 3 k-points): 22 s on 16 vCPUs (Intel Xeon).", "HSE06 single point, 2 runs (cell with vacuum): 51 s (14 atoms, 6 k-points) and 2.9 min (20 atoms, 4 k-points) on 16 vCPUs (AMD EPYC).", "Together these used 17 vCPU-hours.", "These runs were for 5 cuts of its faces together."]}}